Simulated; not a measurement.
{"formula": "AgGe2TeSe2", "space_group": "Cmc2_1", "property": "electric field gradients and quadrupole couplings", "method": {"name": "r²SCAN+rVV10", "program": "dft", "known_error": "In our tests on 74 crystals, 83 quadrupole couplings of various elements lay typically 10% from the measured ones, and within 25% four times in five, though small ones can be far off."}, "notes": ["The gradients are for atoms at rest. Vzz is the tensor's principal value of largest size. A coupling is the size of eQVzz/h, for the isotope's tabulated quadrupole moment Q (Stone, IAEA, INDC(NDS)-0833, 2021).", "Spin–orbit coupling is left out, which can move the gradients at and beside Te. In our tests it moved some heavy elements' by next to nothing, and Bi's in Bi₂Se₃ by over half."], "caution": "Some of these results are doubtful; see the notes after them.", "structure": {"cell": {"a": 11.894, "b": 6.696, "c": 7.923}, "sites": [["Ag", "4a", 0, 0.2738, 0], ["Ge", "8b", 0.1672, 0.2388, 0.4829], ["Te", "4a", 0, 0.098, 0.6855], ["Se", "8b", 0.1811, 0.4394, 0.1336]], "relaxed_in": "r²SCAN+rVV10", "starting_structure": "a calculated one from the Alexandria database"}, "values": {"sites": {"Ag": {"Vzz_1e21_V_per_m2": 5.59, "asymmetry": 0.0}, "Ge": {"Vzz_1e21_V_per_m2": -2.8, "asymmetry": 0.45, "Vzz_axis": "at 51° to its shortest bond (to Se)", "isotope": "73Ge", "quadrupole_coupling_size_MHz": 13.3, "highest_NQR_line_MHz": 2.17}, "Te": {"Vzz_1e21_V_per_m2": -27.6, "asymmetry": 0.13}, "Se": {"Vzz_1e21_V_per_m2": -18.6, "asymmetry": 0.23}}}, "ground_state": {"method": "r²SCAN+rVV10", "program": "dft", "energy_above_hull_meV_per_atom": 113, "magnetic_order": "none"}, "notes_on_the_results": {"notes": ["By Löwdin's projections, Ge's p orbital along the axis of Vzz holds 0.80 electrons, and the two across it 0.69 each on average. These counts move charge from anions to cations, so they compare only between sites with like neighbours, and to about 0.03 electron. In our tests an imbalance of under 0.2 electron followed the gradient poorly.", "At Ag, Te and Se, a coarser mesh of k-points may change the gradient by up to a quarter, or by 0.04 × 10²¹ V/m² where it is small.", "The remaining notes are on the crystal's structure and ground state.", "The crystal's relaxation moved far from the starting structure."]}, "run_times": {"this_property": ["r²SCAN+rVV10 single point with electric field gradients, 2 runs (12 atoms): 21 s (300 k-points) and 38 s (576 k-points) on 16 vCPUs.", "r²SCAN+rVV10 single point (12 atoms, 300 k-points): 27 s on 16 vCPUs (AMD EPYC).", "Together these used 23 vCPU-minutes."]}}